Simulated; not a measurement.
{"formula": "KSrYCl6", "space_group": "P-31c", "property": "band gap", "method": {"name": "HSE06, without phonons or spin–orbit coupling, but for the values that name the coupling", "program": "dft"}, "values": {"band_gap_eV": 6.67, "gap_type": "indirect", "valence_top_at": "Γ", "conduction_bottom_at": "M", "least_direct_gap_eV": 6.73, "least_direct_gap_at": "M", "band_gap_with_spin_orbit_eV": 6.66}, "structure": {"cell": {"a": 7.269, "c": 12.494}, "sites": [["K", "2b", 0, 0, 0], ["Sr", "2c", "1/3", "2/3", 0.25], ["Y", "2d", "2/3", "1/3", 0.25], ["Cl", "12i", 0.0253, 0.3761, 0.6303]], "relaxed_in": "r²SCAN+rVV10", "starting_structure": "a calculated one from the Alexandria database"}, "ground_state": {"method": "r²SCAN+rVV10", "program": "dft", "energy_above_hull_meV_per_atom": 48, "band_gap_eV": 5.74, "magnetic_order": "none"}, "notes_on_the_results": {"notes": ["The gap with spin–orbit coupling is HSE06's, less the 0.01 eV that the coupling takes from the gap in r²SCAN on this structure."], "on_the_method": {"known_error": "In our tests on 19 halides to which it gave over 6 eV, HSE06 was 2 eV narrower than the measured gap on average."}}, "run_times": {"this_property": ["HSE06 single point with band energies (18 atoms, 12 k-points, bands at 2 k-points): 26 s on 16 vCPUs (Intel Xeon).", "r²SCAN single point, 2 runs (18 atoms): 20 s (75 k-points) and 28 s (32 k-points) on 4 vCPUs (Intel Xeon).", "r²SCAN single point with band energies (18 atoms, 32 k-points, bands at 25 k-points): 14 s on 16 vCPUs (Intel Xeon).", "r²SCAN single point with band energies (18 atoms, 32 k-points, bands at 9 k-points): 22 s on 4 vCPUs (Intel Xeon).", "r²SCAN+SOC single point with band energies (18 atoms, 32 k-points, with a search for the band edges over many further k-points): 12 s on 16 vCPUs (AMD EPYC).", "Together these used 19 vCPU-minutes.", "Of these, the runs added for a study of the band edges with spin–orbit coupling (methods run: r²SCAN, r²SCAN+SOC) used 12 vCPU-minutes.", "A calculation may also rest on runs that weren't added for it."]}}